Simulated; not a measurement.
{"formula": "EuY3Se4", "space_group": "Pmmm", "property": "relaxed structure and formation energy", "method": {"name": "r²SCAN", "program": "dft", "known_error": "On compounds other than oxides and halides in our tests, it missed measured formation enthalpies by 0.06 eV per atom and volumes by 1.6% on average. Its competing phases and elements may have used any of our builds. Put on one zero, their energies agreed within 0.13 meV per atom in nine of ten, but about one magnetic run in fifty ended in another state."}, "notes": ["A learned potential took the relaxation's first steps, and DFT finished it. No distortion of lower symmetry was looked for, except any that an order of spins or orbitals brings, so the crystal may be unstable against one.", "The hull is built from a list of measured and predicted phases of these elements, in the same method. Most of those were relaxed by a learned potential and then loosely by DFT, which in a few left the potential's cell as it was.", "In our tests the cohesive energies of 22 transition metals missed by 0.4 eV per atom on average, and a compound carries its elements' errors in proportion.", "The states at the Fermi level are averaged over about 0.1 eV.", "A label such as Y1 counts that element's sites, in the structure's order.", "Our list of phases has no other structure of this formula, so none was compared.", "r²SCAN puts Eu's filled 4f levels too high, which narrows the gap of a compound of divalent Eu or closes it, and its volume can be 5% too small.", "r²SCAN can choose the wrong magnetic order in a metal."], "values": {"formation_energy_eV_per_atom": -2.085, "energy_above_hull_meV_per_atom": 12, "cohesive_energy_eV_per_atom": 5.17, "band_gap_eV": 0.0, "states_at_fermi_level_per_eV_per_atom": 0.44, "unenhanced_sommerfeld_coefficient_mJ_per_K2_per_mol_of_atoms": 1.04, "density_g_per_cm3": 6.15, "volume_Å3_per_atom": 24.81, "magnetic_order": "antiferromagnetic", "kind_of_order_is_decided_in_this_method": true, "net_moment_μB_per_formula_unit": 0.0, "dimensions_of_bonding": 3, "is_polar": false, "nearest_neighbours_Å": {"Y–Se": 2.86, "Eu–Se": 2.92}, "neighbours": {"Eu": "6 Se (2 at 2.92 and 4 at 2.96 Å) [EuSe₆ octahedron]", "Y1": "6 Se (4 at 2.87 and 2 at 2.92 Å) [YSe₆ octahedron]", "Y2": "6 Se (2 at 2.86, 2 at 2.92 and 2 at 2.97 Å) [YSe₆ octahedron]", "Se1": "2 Eu at 2.92 Å and 4 Y at 2.97 Å", "Se2": "6 Y (4 at 2.86 and 2 at 2.92 Å)", "Se3": "4 Y (2 at 2.87 and 2 at 2.92 Å) and 2 Eu at 2.96 Å"}, "shortest_distances_of_other_pairs_Å": {"Y–Y": 3.98}, "lowest_mixture_of_other_formulas": [{"formula": "EuY4Se5", "space_group": "R-3m", "share_of_atoms": 0.625, "formation_energy_eV_per_atom": -2.079, "structure_is_by_analogy": true}, {"formula": "EuY2Se3", "space_group": "P-3m1", "share_of_atoms": 0.375, "formation_energy_eV_per_atom": -2.127, "structure_is_from": "OQMD"}], "energy_above_that_mixture_meV_per_atom": 12}, "structure": {"cell": {"a": 4.115, "b": 5.833, "c": 8.266}, "sites": [["Eu", "1a", 0, 0, 0], ["Y", "1c", 0, 0, 0.5], ["Y", "2t", 0.5, 0.5, 0.2592], ["Se", "1e", 0, 0.5, 0], ["Se", "1g", 0, 0.5, 0.5], ["Se", "2s", 0.5, 0, 0.2582]], "relaxed_in": "r²SCAN", "before_relaxation": {"source": "a calculated one, made by putting other elements into a structure from the Materials Project or the Crystallography Open Database and relaxing it with the learned potential PET-OMat", "space_group": "Pmmm", "cell": {"a": 4.121, "b": 5.842, "c": 8.266}, "sites": [["Eu", "1a", 0, 0, 0], ["Y", "1c", 0, 0, 0.5], ["Y", "2t", 0.5, 0.5, 0.2537], ["Se", "1e", 0, 0.5, 0], ["Se", "1g", 0, 0.5, 0.5], ["Se", "2s", 0.5, 0, 0.2579]]}}, "notes_on_the_results": {"notes": ["Through its 6 Se, Eu shares edges with 2 Eu and 10 Y, and corners with 2 Eu (Eu–Se–Eu 180°) and 4 Y. Through its 6 Se, Y1 shares edges with 2 Eu and 10 Y, and corners with 4 Eu and 2 Y (Y–Se–Y 180°). Through its 6 Se, Y2 shares edges with 4 Eu and 8 Y, and corners with 6 Y (Y–Se–Y 180°).", "The formation energy is relative to distorted bcc Eu (antiferromagnetic in r²SCAN), hcp Y (ferromagnetic in r²SCAN, unlike the real metal; the moments lower that metal by about 40 meV per Y atom) and trigonal Se."]}, "run_times": {"relaxation_and_ground_state": ["r²SCAN single point, 7 runs (8 atoms, spin-polarised): from 20 s (48 k-points) to 33 s (240 k-points, light settings) on 4 vCPUs (Intel Xeon), summing to 3.3 min.", "r²SCAN single point, 9 runs (spin-polarised): from 15 s to 25 s (both of those: 16 atoms, 120 k-points, light settings) on 16 vCPUs, summing to 3.1 min.", "r²SCAN relaxation, 2 runs (8 atoms, spin-polarised): 15 s (432 k-points, 5 steps) and 27 s (210 k-points, 6 steps) on 16 vCPUs.", "r²SCAN single point with band energies (16 atoms, 216 k-points, bands at 118 k-points, spin-polarised): 1.9 min on 16 vCPUs (Intel Xeon).", "Together these used 1.7 vCPU-hours."]}}